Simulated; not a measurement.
{"formula": "C4H7CuNO5", "space_group": "P2_1/c", "property": "refractive index and optical absorption", "method": {"name": "r²SCAN+rVV10 by independent particles, moved to HSE06's gap, without excitons, local fields, phonons or spin–orbit coupling", "program": "dft", "known_error": "We have no test on magnets, and in our tests on 54 other crystals with direct gaps over 1.2 eV, it missed the refractive index measured below the gap by 3% on average."}, "notes": ["The onsets share the error of HSE06's gap. In our tests on nine magnetic oxides of copper, HSE06's gap was always wider than the measured one, by 1.4 eV on average.", "The remaining notes are on the crystal's structure and ground state.", "r²SCAN binds monovalent Cu in oxides too weakly against divalent Cu and the metal, by about 0.1 eV for each Cu atom in our test against measurement. So it makes Cu₂O unstable against CuO and Cu, though the real one is stable.", "Without a U, the gap in r²SCAN+rVV10 of a compound with moments on an open d shell can be several times too narrow.", "r²SCAN+rVV10 can choose the wrong magnetic order, or give one to a crystal that really has none."], "caution": "Some of these results are doubtful; see the notes after them.", "structure": {"cell": {"a": 5.664, "b": 9.86, "c": 11.758, "beta": 99.49}, "sites": [["N", "4e", 0.0455, 0.1514, 0.2478], ["H", "4e", 0.0134, 0.5111, 0.3882], ["H", "4e", -0.0671, 0.2095, 0.287], ["H", "4e", -0.0266, 0.5441, 0.8086], ["H", "4e", 0.267, 0.6078, 0.3745], ["H", "4e", 0.1465, 0.0624, 0.4106], ["H", "4e", 0.3498, 0.2342, 0.9533], ["H", "4e", 0.4047, 0.6864, 0.5826], ["Cu", "4e", 0.3384, 0.2399, 0.7303], ["C", "4e", -0.0008, 0.2039, 0.0402], ["C", "4e", 0.0735, 0.6129, 0.3688], ["C", "4e", 0.116, 0.0317, 0.3199], ["C", "4e", 0.3486, 0.5272, 0.7919], ["O", "4e", 0.1167, 0.7036, 0.5593], ["O", "4e", 0.1926, 0.2276, 0.5678], ["O", "4e", 0.374, 0.6548, 0.806], ["O", "4e", 0.4183, 0.1851, 0.894], ["O", "4e", 0.4973, 0.0504, 0.2594]], "relaxed_in": "r²SCAN+rVV10", "starting_structure": "a measured one from the Crystallography Open Database"}, "values": {"refractive_index_at_long_wavelengths": 1.59, "electronic_permittivity": 2.54, "refractive_index_at_589_nm": 1.61, "refractive_index_at_589_nm_by_polarisation": {"at 15° from c": 1.58, "along b": 1.61, "at 25° from a": 1.64}, "birefringence_at_long_wavelengths": 0.048, "birefringence_at_589_nm": 0.052, "abbe_number": 54, "onset_of_direct_absorption_at_1_per_μm_eV": 4.46, "onset_above_band_gap_eV": 0.43, "onset_of_direct_absorption_at_10_per_μm_eV": 5.75, "direct_absorption_at_589_nm_per_μm": 0, "efficiency_of_an_ideal_solar_cell_0.5_μm_thick_by_direct_absorption_percent": 0.0}, "ground_state": {"method": "r²SCAN+rVV10", "program": "dft", "energy_above_hull_meV_per_atom": 144, "magnetic_order": "ferromagnetic", "kind_of_order_is_decided_in_this_method": false}, "notes_on_the_results": {"notes": ["Every transition is moved up by 2.64 eV, which makes the least direct gap 4.33 eV, as in HSE06. The band gap in HSE06 is 4.02 eV, and without a phonon or the flip of a spin nothing is absorbed between the two.", "The transition across r²SCAN+rVV10's least direct gap, at Γ, is forbidden or nearly so: its Kane energy 2|p|²/m is under 0.01 eV. No transition at that point up to 3.0 eV higher has a mean Kane energy of 1 eV.", "Some polarisation reaches 1 per μm at 4.39 eV, and each has done so by 5.18 eV. But they don't all reach it at once until 5.68 eV.", "Up to 11 eV, the mean ε₂, smoothed by 0.1 eV, has peaks of 1.2 at 6.4 eV, 1.7 at 9.2 eV and 1.8 at 9.7 eV.", "The shift exceeds the gap that it corrects, so the strength of the absorption near the edge is uncertain. Where that absorption is strong, the index is uncertain too, even at long wavelengths. In a magnet one shift for all transitions is crude, and those within an ion's own shell, which colour many such crystals, are missing. Local fields would lower the index and the absorption most for light polarised perpendicular to its chains.", "The remaining notes are on the crystal's structure and ground state.", "The crystal's relaxation moved far from the starting structure.", "Its volume ends 7% smaller and its cell's a ends 14% shorter than in the measured structure from which it began. The calculation leaves out thermal and zero-point expansion.", "The magnetic order is undecided, since the lowest states are too close to rank with confidence.", "The gap depends on the order: in r²SCAN+rVV10 and on the same k-points, another state, with opposed spins and no net moment, has a gap that is 0.15 eV wider."]}, "run_times": {"this_property": ["HSE06 single point with band energies (72 atoms, 16 k-points, bands at 7 k-points, spin-polarised): 68 s on 32 vCPUs (AMD EPYC).", "r²SCAN+rVV10 single point with independent-particle optics (72 atoms, 72 k-points, 36-point k-mesh for the optics, 320 bands, k·p interpolation between the k-points, spin-polarised): 2.2 min on 16 vCPUs (AMD EPYC).", "r²SCAN+rVV10 single point with independent-particle optics (72 atoms, 72 k-points, 1 k-point for the optics, 91 empty bands, spin-polarised): 2.4 min on 16 vCPUs (AMD EPYC).", "Together these used 1.8 vCPU-hours."]}}